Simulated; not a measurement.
{"formula": "TaCoAl2", "space_group": "P4/mmm", "property": "electric field gradients and quadrupole couplings", "method": {"name": "r²SCAN", "program": "dft", "known_error": "In our tests on 74 crystals, none a known magnet or with a U, 83 quadrupole couplings lay typically 10% from the measured ones, but small ones can be far off, and in four salts with nearly degenerate d orbitals Fe's Mössbauer splittings were mostly 1.6 to 3 times too large."}, "notes": ["The gradients are for atoms at rest. Vzz is the tensor's principal value of largest size. A coupling is the size of eQVzz/h, for the isotope's tabulated quadrupole moment Q (Stone, IAEA, INDC(NDS)-0833, 2021).", "Spin–orbit coupling is left out, which can move the gradients at and beside Ta. In our tests it moved some heavy elements' by next to nothing, and Bi's in Bi₂Se₃ by over half.", "The gradients are those of the magnetic state, whose order, uneven filling of the orbitals or slight distortion can give a site a gradient or an asymmetry that the structure's symmetry forbids. Where it makes a site's atoms differ, the largest is given. An NQR line leaves out the hyperfine field of that order, which would split it.", "The remaining notes are on the crystal's structure and ground state.", "r²SCAN puts the magnetic metals Cr, Fe and Co too low in energy beside many of their compounds, so one that has been made can seem unstable, most of all where that element is among its competing phases.", "r²SCAN can give a metal moments that are too large, or that the real one lacks, and can choose the wrong order."], "caution": "Some of these results are doubtful; see the notes after them.", "structure": {"cell": {"a": 2.856, "c": 6.809}, "sites": [["Ta", "1a", 0, 0, 0], ["Co", "1b", 0, 0, 0.5], ["Al", "2h", 0.5, 0.5, 0.2979]], "relaxed_in": "r²SCAN", "starting_structure": "a calculated one from the Alexandria database"}, "values": {"sites": {"Ta": {"Vzz_1e21_V_per_m2": 14.9, "asymmetry": 0.0, "isotope": "181Ta", "quadrupole_coupling_size_MHz": 1143, "highest_NQR_line_MHz": 245}, "Co": {"Vzz_1e21_V_per_m2": 2.95, "asymmetry": 0.0, "isotope": "59Co", "quadrupole_coupling_size_MHz": 30.0, "highest_NQR_line_MHz": 6.42}, "Al": {"Vzz_1e21_V_per_m2": -0.98, "asymmetry": 0.0, "Vzz_axis": "along c", "isotope": "27Al", "quadrupole_coupling_size_MHz": 3.47, "highest_NQR_line_MHz": 1.04}}}, "ground_state": {"method": "r²SCAN", "program": "dft", "energy_above_hull_meV_per_atom": 42, "magnetic_order": "antiferromagnetic"}, "notes_on_the_results": {"notes": ["By Löwdin's projections, Al's p orbital along the axis of Vzz holds 0.84 electrons, and the two across it 0.77 each on average. These counts move charge from anions to cations, so they compare only between sites with like neighbours, and to about 0.03 electron. In our tests an imbalance of under 0.2 electron followed the gradient poorly.", "At Ta and Co, a coarser mesh of k-points may change the gradient by up to a quarter, or by 0.04 × 10²¹ V/m² where it is small."]}, "run_times": {"this_property": ["r²SCAN single point with electric field gradients, 2 runs (8 atoms, spin-polarised): 20 s (1,734 k-points) and 31 s (3,528 k-points) on 16 vCPUs (AMD EPYC).", "r²SCAN single point (8 atoms, 2,304 k-points, spin-polarised): 36 s on 16 vCPUs (AMD EPYC).", "Together these used 23 vCPU-minutes."]}}